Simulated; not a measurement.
{"formula": "Sr2Ni(BO3)2", "space_group": "C2/m", "property": "altermagnetism and spin splitting", "method": {"name": "r²SCAN+U (U = 2.4 eV on Ni)", "program": "dft", "known_error": "Its classing of a given order agreed with a second analysis for all 137 antiferromagnets in our tests, so it is as sure as the calculated order and structure."}, "notes": ["The remaining notes are on the crystal's structure and ground state.", "In our tests on oxides of divalent Mn or Ni, the gap in r²SCAN with a U was mostly too narrow, by up to 1.8 eV.", "r²SCAN+U can choose the wrong magnetic order, or give one to a crystal that really has none."], "values": {"is_altermagnet": false, "largest_spin_moment_within_a_sphere_μB": 1.73}, "structure": {"cell": {"a": 9.036, "b": 5.121, "c": 6.069, "beta": 118.04}, "sites": [["Sr", "4i", 0.2084, 0, 0.6859], ["Ni", "2a", 0, 0, 0], ["B", "4i", 0.4388, 0, 0.2348], ["O", "4i", 0.2706, 0, 0.1617], ["O", "8j", 0.0267, 0.2681, 0.271]], "relaxed_in": "r²SCAN+U (U = 2.4 eV on Ni)", "starting_structure": "a calculated one from the Open Quantum Materials Database"}, "ground_state": {"method": "r²SCAN+U", "program": "dft", "energy_above_hull_meV_per_atom": 1, "magnetic_order": "antiferromagnetic"}, "notes_on_the_results": {"notes": ["In the calculated order, spins are opposed in all of the Ni–Ni pairs at 5.12 Å and in half at 5.19 Å. The real crystal's pattern can be another.", "It isn't an altermagnet, since a translation takes one spin's atoms to the other's, which makes the two spins' bands the same at every k-point. None of the orders that were searched is one."]}}